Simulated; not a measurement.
{"formula": "Hg2ZnS3", "space_group": "P3m1", "property": "band gap", "method": {"name": "HSE06, without phonons or spin–orbit coupling, but for the values that name the coupling", "program": "dft"}, "notes": ["The change that spin–orbit coupling makes to the gap is from HSE06 made self-consistent with it."], "values": {"band_gap_eV": 0.97, "gap_type": "direct", "valence_top_at": "Γ", "conduction_bottom_at": "Γ", "least_direct_gap_eV": 0.97, "band_gap_with_spin_orbit_eV": 0.96, "least_direct_gap_with_spin_orbit_eV": 0.96}, "structure": {"cell": {"a": 4.041, "c": 10.07}, "sites": [["Hg", "1a", 0, 0, 0], ["Hg", "1b", "1/3", "2/3", 0.3522], ["Zn", "1c", "2/3", "1/3", 0.67], ["S", "1a", 0, 0, 0.2503], ["S", "1b", "1/3", "2/3", 0.6041], ["S", "1c", "2/3", "1/3", 0.9]], "relaxed_in": "r²SCAN", "starting_structure": "a calculated one from the Alexandria database"}, "ground_state": {"method": "r²SCAN", "program": "dft", "energy_above_hull_meV_per_atom": 55, "band_gap_eV": 0.38, "band_gap_with_spin_orbit_eV": 0.35, "magnetic_order": "none"}, "notes_on_the_results": {"notes": ["The coupling changes the ground state's gap, and its direct gaps on average, by so little that the bands are taken not to be inverted by it."], "on_the_method": {"known_error": "In our tests on 27 semiconductors to which it gave under 1 eV, HSE06 missed the measured gap by 0.2 eV on average."}}, "run_times": {"this_property": ["HSE06 single point with band energies (6 atoms, 144 k-points, bands at 2 k-points): 32 s on 16 vCPUs (AMD EPYC).", "HSE06+SOC single point (6 atoms, 144 k-points): 94 s on 16 vCPUs (AMD EPYC).", "Together these used 34 vCPU-minutes."]}}